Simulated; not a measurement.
{"formula": "CuAlF5", "space_group": "Immm", "property": "band gap and magnetic moments under pressure", "method": {"name": "r²SCAN, from cells of slightly less and more volume with the shape and atoms relaxed, at 0 K", "program": "dft", "known_error": "In our tests of r²SCAN on nine mostly stiff crystals without moments, the gap's dE/d ln V was on average 1.0 eV from the measured one and its dE/dP 7 meV per GPa, though a soft crystal's error per GPa can be many times that, and those tests say nothing of a magnet's slopes."}, "notes": ["The remaining notes are on the crystal's structure and ground state.", "r²SCAN can choose the wrong magnetic order, or give one to a crystal that really has none."], "caution": "Some of these results are doubtful; see the notes after them.", "values": {"gap_slope_with_pressure_meV_per_GPa": null, "gap_slope_with_log_volume_eV": null, "least_direct_gap_slope_with_log_volume_eV": null, "log_moment_slope_with_log_volume": null, "hydrostatic_bulk_modulus_GPa": null}, "structure": {"cell": {"a": 3.549, "b": 6.143, "c": 7.286}, "sites": [["Cu", "2a", 0, 0, 0], ["Al", "2c", 0.5, 0.5, 0], ["F", "2d", 0.5, 0, 0.5], ["F", "4h", 0, 0.2936, 0.5], ["F", "4i", 0, 0, 0.2526]], "relaxed_in": "r²SCAN", "starting_structure": "a calculated one from the Materials Project"}, "ground_state": {"method": "r²SCAN", "program": "dft", "energy_above_hull_meV_per_atom": 50, "band_gap_eV": 1.43, "magnetic_order": "antiferromagnetic"}, "notes_on_the_results": {"notes": ["Under pressure the cell has a strain that costs next to nothing, so no slope is given.", "A small strain leads to a lower energy, so the structure may be unstable, and these results are for it with its symmetry kept.", "The remaining notes are on the crystal's structure and ground state.", "Without a U, the gap in r²SCAN of a compound with moments on an open d shell can be several times too narrow."]}, "run_times": {"this_property": ["r²SCAN relaxation in a fixed cell, 5 runs (14 atoms, 243 k-points, spin-polarised): from 14 s (5 steps) to 31 s (3 steps) on 16 vCPUs, summing to 95 s."]}}